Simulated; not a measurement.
{"formula": "BaMg2", "space_group": "P6_3/mmc", "property": "pair of antisites", "of": {"defect": "Ba and Mg on each other's sites", "charge": 0}, "method": {"name": "r²SCAN supercell, relaxed in a fixed cell", "program": "dft", "known_error": "It wasn't checked against measurement; in our tests larger cells changed it by up to 0.52 eV, and may change it by more where the two atoms aren't neighbours or leave their sites."}, "notes": ["Two nearby atoms of unlike elements, from among Ba and Mg, were exchanged in a supercell of 48 atoms that repeats every 10.5 Å, and all atoms were relaxed in the fixed cell.", "An element's sites are numbered in the order in which the structure lists them."], "caution": "The crystal's structure or ground state is in some doubt; see the notes after the results.", "values": {"energy_to_exchange_two_nearby_atoms_eV": 1.22}, "structure": {"cell": {"a": 6.679, "c": 10.549}, "sites": [["Ba", "4f", "1/3", "2/3", 0.0557], ["Mg", "2a", 0, 0, 0], ["Mg", "6h", 0.8402, 0.6804, 0.25]], "relaxed_in": "r²SCAN", "starting_structure": "a measured one from the Crystallography Open Database"}, "ground_state": {"method": "r²SCAN", "program": "dft", "energy_above_hull_meV_per_atom": 0, "magnetic_order": "none"}, "notes_on_the_results": {"notes": ["The cheapest pair is Ba–Mg2 (3.80 Å), whose exchange takes 1.22 eV.", "The mean distance to the atoms that were nearest to each site goes from 3.93 to 3.88 Å with Mg on Ba's site (5 Ba and 11 Mg, which end at 3.53 to 4.47 Å) and from 3.30 to 3.52 Å with Ba on Mg2's site (6 Mg, which end at 3.42 to 3.64 Å). Those atoms are each site's nearest before the swap, and needn't be so afterwards.", "A learned potential (PET-OMat) gave DFT its first guesses, and found no other low minimum by pushing the atoms around this pair, leaving aside any in which it goes back. Also relaxed: Ba–Mg2 (3.92 Å), 0.01 eV higher; Ba–Mg1 (3.90 Å), 0.44 eV higher. Part of that comparison is only on the relaxation's coarser k-points.", "The remaining notes are on the crystal's structure and ground state.", "Learned potentials relaxed some other structures of this formula and put them higher, and DFT didn't calculate them, so one may still be lower."]}, "run_times": {"this_property": ["The learned potential PET-OMat, relaxations of a supercell with an antisite pair (48 atoms, 3 defect positions): 40 s on 16 vCPUs (AMD EPYC).", "r²SCAN relaxation in a fixed cell, 4 runs (48 atoms, 12 k-points, 4 steps): 25 s to 1.7 min each on 16 vCPUs, summing to 5.5 min.", "r²SCAN single point, 3 runs: from 12 s (12 atoms, 600 k-points) to 10 min (48 atoms, 150 k-points) on 16 vCPUs (Intel Xeon), summing to 15 min.", "r²SCAN single point (12 atoms, 48 k-points): 7 s on 4 vCPUs (Intel Xeon).", "Together these used 5.6 vCPU-hours.", "Its runs, timed or not, include those on the perfect crystal."]}}